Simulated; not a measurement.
{"film": "amorphous In–Ga–Zn oxide (In:Ga:Zn = 3:1:2)", "defect": "none", "method": "Plane-wave PAW DFT in VASP 6.6.1, with the potentials In_d, Ga_d_GW, Zn, O and H, at 450 eV, in a periodic amorphous cell of about 72 metal atoms, made self-consistent at the one k-point (¼, ¼, ¼). Each run begins with a rough one in PBEsol, which in a charged cell gives a BRMIX warning, as it starts from neutral atoms. Every run is a single point at a structure that r²SCAN relaxed in our DFT code, in a cell that a learned potential had quenched. The O K edge is the absorption of X-rays by one O's 1s electron, in the dipole approximation, as the mean of three polarisations. The cell is made self-consistent, without spin, with a whole 1s electron or half of one taken from that O and from the cell, in the meta-GGA r²SCAN or LAK. With that density held, the empty levels are found at four special k-points. A line's energy is its level, plus the cost in total energy of the whole hole in the same functional, plus one constant for each method, which puts crystalline ZnO's highest peak at 537.6 eV, the median of seven published spectra, which span 1.1 eV. Lines are Gaussians, 1 eV wide at half height, and there are no vibrations or excitations of a second electron. Everything is for 528 to 548 eV. The edge is where the cross-section first reaches 0.25 Mb, the mean energy is weighted by it, and a peak is a maximum that stands out by 3% of the highest. An initial-state shift is the depth of r²SCAN's 1s level with no hole, less the mean in the perfect cell. The O were drawn at random. In, Ga and Zn count as bonded to O within 2.65, 2.35 and 2.5 Å, and to H within 2.45, 2.2 and 2.25, and H to O within 1.3.", "film's_making": "The film is modelled by 7 cubic, periodic and stoichiometric cells of 168 atoms, with no surface and no hydrogen of their own. A learned potential cooled each from a melt, at 10 K/ps from 1,900 to 700 K, at no pressure. 1 more of this film's cells was dropped for beginning to crystallise. r²SCAN relaxed the cells to zero pressure, though a cube keeps a shear stress of about 1 GPa, and aged them: it put a vacancy (neutral, and +2) or a proton at each O, or a hydride beside each metal atom, relaxed, undid that and relaxed again, and kept any form that was over 0.04 eV lower with no O–O or metal–metal bond. A wider search can still find lower ones. A sputtered or ALD film isn't made so, and its structure may differ.", "known_errors": "At three sites in r²SCAN with a whole hole, a 3×3×3 mesh in place of the four k-points changed the cross-section by 1% on average, and moved the edge and peaks by at most 0.1 eV, though a faint peak can come or go. No larger cell was tried, and no second code has repeated a spectrum.", "lab_check": "Six measured peaks of crystalline β-Ga₂O₃, In₂O₃ and Mg(OH)₂ were compared with our nearest ones. On the scale that we had fixed beforehand, from the highest peaks of ZnO and MgO, r²SCAN's with a whole hole were 1.0 eV off on average, or 30% of the peaks' spacing, which misses our bar of 15%. That matched different peaks of MgO, so after seeing the spectra we set the scale here on ZnO alone. On it the miss is 0.5 eV (15%) with a whole hole in either functional, which is no fresh test. Half a hole does as well on the oxides, but gives no separate first peak in the hydroxide. The heights weren't checked, and we found no measured spectrum of a film like these or of a defect.", "series": "O K edges: perfect cells of amorphous In–Ga–Zn oxide (In:Ga:Zn = 3:1:2)", "cell": {"name": "cell 1", "atoms": "In36 Ga12 Zn24 O96", "side_Å": 12.97, "film's_density_g/cm³": 6.19}, "atoms": [{"O": "atom 96", "neighbours_(and_how_many_O_each_metal_has)": "Zn at 2.00 Å (4 O), Zn at 2.00 Å (4 O), Ga at 2.09 Å (5 O), In at 2.16 Å (6 O)", "initial-state_shift_in_r²SCAN_eV": -0.14, "cross-section_in_Mb_at_every_0.5_eV_from_528_eV": {"r²SCAN, whole hole": "0.00 0.00 0.00 0.00 0.01 0.02 0.09 0.23 0.41 0.55 0.67 0.82 0.85 0.81 0.73 0.66 0.69 0.73 0.77 0.71 0.64 0.65 0.74 0.80 0.73 0.61 0.57 0.60 0.63 0.58 0.51 0.47 0.41 0.37 0.36 0.35 0.30 0.26 0.26 0.28 0.27"}, "peaks_in_eV_(and_Mb)": {"r²SCAN, whole hole": "533.8 (0.86), 536.9 (0.77), 539.5 (0.80), 541.9 (0.63)", "r²SCAN, half a hole": "533.8 (0.92), 537.0 (0.87), 539.3 (0.96), 541.8 (0.78)", "LAK, whole hole": "533.8 (0.82), 536.7 (0.74), 539.5 (0.74), 541.8 (0.63)"}, "edge_eV": {"r²SCAN, whole hole": 531.54, "r²SCAN, half a hole": 531.4, "LAK, whole hole": 531.42}, "mean_energy_eV": {"r²SCAN, whole hole": 538.63, "r²SCAN, half a hole": 538.88, "LAK, whole hole": 538.59}}, {"O": "atom 117", "neighbours_(and_how_many_O_each_metal_has)": "Ga at 1.85 Å (4 O), Zn at 2.04 Å (4 O), In at 2.19 Å (6 O)", "initial-state_shift_in_r²SCAN_eV": -0.28, "cross-section_in_Mb_at_every_0.5_eV_from_528_eV": {"r²SCAN, whole hole": "0.00 0.00 0.00 0.00 0.01 0.03 0.08 0.19 0.34 0.52 0.72 0.92 1.02 0.98 0.93 0.85 0.80 0.79 0.81 0.76 0.69 0.71 0.64 0.52 0.44 0.41 0.37 0.35 0.34 0.35 0.36 0.37 0.38 0.35 0.32 0.32 0.32 0.31 0.29 0.28 0.29"}, "peaks_in_eV_(and_Mb)": {"r²SCAN, whole hole": "534.0 (1.02), 544.0 (0.38)", "r²SCAN, half a hole": "534.7 (0.98), 538.2 (1.06)", "LAK, whole hole": "533.9 (1.05)"}, "edge_eV": {"r²SCAN, whole hole": 531.72, "r²SCAN, half a hole": 531.71, "LAK, whole hole": 531.6}, "mean_energy_eV": {"r²SCAN, whole hole": 538.17, "r²SCAN, half a hole": 538.46, "LAK, whole hole": 538.07}}, {"O": "atom 104", "neighbours_(and_how_many_O_each_metal_has)": "Zn at 1.97 Å (4 O), In at 2.10 Å (6 O), In at 2.16 Å (5 O), In at 2.31 Å (5 O)", "initial-state_shift_in_r²SCAN_eV": -0.19, "cross-section_in_Mb_at_every_0.5_eV_from_528_eV": {"r²SCAN, whole hole": "0.00 0.00 0.00 0.00 0.00 0.02 0.07 0.18 0.45 0.82 1.04 0.95 0.68 0.53 0.59 0.68 0.67 0.63 0.64 0.65 0.68 0.71 0.72 0.77 0.78 0.70 0.59 0.52 0.47 0.42 0.37 0.35 0.33 0.33 0.36 0.37 0.34 0.30 0.29 0.30 0.30"}, "peaks_in_eV_(and_Mb)": {"r²SCAN, whole hole": "533.1 (1.05), 535.7 (0.69), 539.8 (0.78), 545.4 (0.37)", "r²SCAN, half a hole": "533.3 (1.14), 539.8 (0.99)", "LAK, whole hole": "533.0 (1.00), 535.7 (0.68), 539.8 (0.74)"}, "edge_eV": {"r²SCAN, whole hole": 531.67, "r²SCAN, half a hole": 531.56, "LAK, whole hole": 531.6}, "mean_energy_eV": {"r²SCAN, whole hole": 538.46, "r²SCAN, half a hole": 538.67, "LAK, whole hole": 538.45}}, {"O": "atom 152", "neighbours_(and_how_many_O_each_metal_has)": "Ga at 1.93 Å (5 O), In at 2.13 Å (6 O), In at 2.16 Å (6 O), Zn at 2.31 Å (5 O)", "initial-state_shift_in_r²SCAN_eV": -0.04, "cross-section_in_Mb_at_every_0.5_eV_from_528_eV": {"r²SCAN, whole hole": "0.00 0.00 0.00 0.00 0.01 0.03 0.08 0.16 0.26 0.44 0.63 0.85 0.98 0.92 0.91 0.85 0.73 0.70 0.74 0.80 0.83 0.87 0.85 0.84 0.86 0.72 0.50 0.39 0.34 0.28 0.23 0.21 0.22 0.22 0.21 0.22 0.23 0.25 0.26 0.26 0.25"}, "peaks_in_eV_(and_Mb)": {"r²SCAN, whole hole": "534.0 (0.98), 538.6 (0.87), 539.9 (0.87)", "r²SCAN, half a hole": "535.1 (0.92), 537.0 (0.94), 539.8 (1.18)", "LAK, whole hole": "534.0 (0.96), 538.7 (0.85)"}, "edge_eV": {"r²SCAN, whole hole": 531.95, "r²SCAN, half a hole": 531.83, "LAK, whole hole": 531.95}, "mean_energy_eV": {"r²SCAN, whole hole": 538.07, "r²SCAN, half a hole": 538.36, "LAK, whole hole": 538.06}}, {"O": "atom 163", "neighbours_(and_how_many_O_each_metal_has)": "In at 2.10 Å (5 O), In at 2.19 Å (5 O), In at 2.20 Å (6 O), In at 2.22 Å (6 O)", "initial-state_shift_in_r²SCAN_eV": 0.29, "cross-section_in_Mb_at_every_0.5_eV_from_528_eV": {"r²SCAN, whole hole": "0.00 0.00 0.00 0.00 0.00 0.01 0.06 0.19 0.43 0.75 1.06 1.15 0.89 0.58 0.42 0.47 0.59 0.64 0.66 0.67 0.68 0.72 0.77 0.75 0.68 0.63 0.58 0.54 0.49 0.42 0.38 0.38 0.36 0.33 0.32 0.31 0.29 0.31 0.33 0.31 0.27"}, "peaks_in_eV_(and_Mb)": {"r²SCAN, whole hole": "533.4 (1.16), 539.1 (0.77), 547.0 (0.33)", "r²SCAN, half a hole": "533.5 (1.22), 538.9 (0.92)", "LAK, whole hole": "533.3 (1.13), 539.1 (0.73), 546.9 (0.33)"}, "edge_eV": {"r²SCAN, whole hole": 531.64, "r²SCAN, half a hole": 531.41, "LAK, whole hole": 531.63}, "mean_energy_eV": {"r²SCAN, whole hole": 538.42, "r²SCAN, half a hole": 538.55, "LAK, whole hole": 538.42}}, {"O": "atom 128", "neighbours_(and_how_many_O_each_metal_has)": "Ga at 1.87 Å (4 O), Zn at 1.96 Å (4 O), Zn at 2.04 Å (4 O), In at 2.17 Å (5 O)", "initial-state_shift_in_r²SCAN_eV": 0.48, "cross-section_in_Mb_at_every_0.5_eV_from_528_eV": {"r²SCAN, whole hole": "0.00 0.00 0.00 0.00 0.00 0.00 0.02 0.06 0.15 0.29 0.47 0.72 0.95 0.94 0.87 0.91 0.99 1.01 0.96 0.91 0.84 0.71 0.63 0.63 0.59 0.51 0.45 0.43 0.39 0.37 0.37 0.38 0.35 0.35 0.37 0.36 0.33 0.32 0.34 0.37 0.37"}, "peaks_in_eV_(and_Mb)": {"r²SCAN, whole hole": "534.2 (0.97), 536.3 (1.01)", "r²SCAN, half a hole": "537.4 (1.16)", "LAK, whole hole": "534.1 (0.95), 536.1 (0.98)"}, "edge_eV": {"r²SCAN, whole hole": 532.37, "r²SCAN, half a hole": 532.28, "LAK, whole hole": 532.35}, "mean_energy_eV": {"r²SCAN, whole hole": 538.68, "r²SCAN, half a hole": 539.0, "LAK, whole hole": 538.64}}, {"O": "atom 135", "neighbours_(and_how_many_O_each_metal_has)": "Zn at 1.94 Å (5 O), In at 2.12 Å (5 O), In at 2.31 Å (6 O), In at 2.33 Å (6 O)", "initial-state_shift_in_r²SCAN_eV": 0.28, "cross-section_in_Mb_at_every_0.5_eV_from_528_eV": {"r²SCAN, whole hole": "0.00 0.00 0.00 0.00 0.00 0.02 0.06 0.16 0.36 0.68 1.01 1.05 0.86 0.72 0.71 0.73 0.78 0.81 0.76 0.72 0.71 0.69 0.66 0.64 0.58 0.51 0.44 0.42 0.39 0.32 0.26 0.24 0.25 0.28 0.31 0.34 0.36 0.37 0.35 0.35 0.37"}, "peaks_in_eV_(and_Mb)": {"r²SCAN, whole hole": "533.3 (1.08), 536.4 (0.82)", "r²SCAN, half a hole": "533.3 (1.09), 536.7 (0.95)", "LAK, whole hole": "533.2 (1.06), 536.3 (0.77)"}, "edge_eV": {"r²SCAN, whole hole": 531.75, "r²SCAN, half a hole": 531.63, "LAK, whole hole": 531.73}, "mean_energy_eV": {"r²SCAN, whole hole": 538.24, "r²SCAN, half a hole": 538.38, "LAK, whole hole": 538.22}}, {"O": "atom 138", "neighbours_(and_how_many_O_each_metal_has)": "In at 2.08 Å (5 O), In at 2.10 Å (5 O), In at 2.16 Å (5 O)", "initial-state_shift_in_r²SCAN_eV": -0.08, "cross-section_in_Mb_at_every_0.5_eV_from_528_eV": {"r²SCAN, whole hole": "0.00 0.00 0.00 0.00 0.02 0.09 0.29 0.61 0.95 1.08 1.06 0.93 0.63 0.46 0.39 0.35 0.37 0.39 0.39 0.37 0.37 0.42 0.47 0.55 0.64 0.73 0.74 0.69 0.67 0.65 0.56 0.48 0.46 0.41 0.34 0.32 0.32 0.31 0.29 0.29 0.31"}, "peaks_in_eV_(and_Mb)": {"r²SCAN, whole hole": "532.5 (1.08), 540.8 (0.75)", "r²SCAN, half a hole": "533.1 (1.29), 541.7 (0.87)", "LAK, whole hole": "532.3 (1.04), 536.7 (0.39), 540.8 (0.70)"}, "edge_eV": {"r²SCAN, whole hole": 530.92, "r²SCAN, half a hole": 530.67, "LAK, whole hole": 530.82}, "mean_energy_eV": {"r²SCAN, whole hole": 538.36, "r²SCAN, half a hole": 538.38, "LAK, whole hole": 538.31}}], "mean_spectrum_of_those_atoms": {"cross-section_in_Mb_at_every_0.5_eV_from_528_eV": {"r²SCAN, whole hole": "0.00 0.00 0.00 0.00 0.01 0.03 0.09 0.22 0.42 0.64 0.83 0.92 0.86 0.74 0.69 0.69 0.70 0.71 0.72 0.70 0.68 0.69 0.69 0.69 0.66 0.60 0.53 0.49 0.47 0.42 0.38 0.36 0.35 0.33 0.32 0.32 0.31 0.30 0.30 0.30 0.30", "r²SCAN, half a hole": "0.00 0.00 0.00 0.01 0.02 0.07 0.15 0.27 0.42 0.61 0.84 0.96 0.89 0.78 0.74 0.75 0.78 0.83 0.85 0.83 0.84 0.86 0.86 0.86 0.83 0.76 0.69 0.65 0.60 0.52 0.48 0.45 0.43 0.40 0.39 0.38 0.36 0.35 0.35 0.34 0.33", "LAK, whole hole": "0.00 0.00 0.00 0.00 0.01 0.03 0.11 0.25 0.44 0.64 0.82 0.90 0.83 0.73 0.68 0.67 0.69 0.69 0.68 0.66 0.64 0.65 0.66 0.66 0.63 0.58 0.51 0.48 0.46 0.42 0.38 0.35 0.34 0.32 0.31 0.31 0.31 0.30 0.30 0.30 0.30"}, "peaks_in_eV_(and_Mb)": {"r²SCAN, whole hole": "533.5 (0.92), 536.9 (0.72)", "r²SCAN, half a hole": "533.5 (0.96), 539.0 (0.86)", "LAK, whole hole": "533.5 (0.90)"}, "edge_eV": {"r²SCAN, whole hole": 531.58, "r²SCAN, half a hole": 531.44, "LAK, whole hole": 531.5}, "mean_energy_eV": {"r²SCAN, whole hole": 538.38, "r²SCAN, half a hole": 538.59, "LAK, whole hole": 538.35}}, "run_times": ["r²SCAN ground state, with core levels and field gradients, in VASP (168 atoms): 529 s on 16 vCPUs (AMD EPYC).", "r²SCAN single point with a core hole, and its absorption at that density, in VASP, 8 runs (168 atoms): 1,458 to 3,836 s each on 16 vCPUs (AMD EPYC, Intel Xeon).", "r²SCAN single point with half a core hole, and its absorption at that density, in VASP, 8 runs (168 atoms): 1,635 to 3,307 s each on 16 vCPUs (AMD EPYC, Intel Xeon).", "LAK single point with a core hole, and its absorption at that density, in VASP, 8 runs (168 atoms): 1,537 to 2,913 s each on 16 vCPUs (AMD EPYC, Intel Xeon).", "LAK ground state, with core levels and field gradients, in VASP (168 atoms): 781 s on 16 vCPUs (AMD EPYC)."]}